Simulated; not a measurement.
{"formula": "SrAl2Te4", "space_group": "I422", "property": "lattice thermal conductivity", "of": {"temperature_K": 300}, "method": {"name": "the phonons' Boltzmann equation with three-phonon, four-phonon and isotope scattering, and wave-like tunnelling between branches, on forces from r²SCAN+rVV10", "program": "The DFT code, phono3py 4.13 and FourPhonon 1.3, with our own scripts for the force constants", "known_error": "In our test of r²SCAN near 300 K on 44 crystals that are bonded in three dimensions, it lay typically 13% above single crystals' measured values and 50% above polycrystals', and one in ten was off by a factor of 2."}, "notes": ["The crystal is taken as perfectly ordered, and any mixing of its elements on one kind of site, as in a solid solution, would usually lower the conductivity, and greatly if their masses differ widely.", "The conductivity is a mean over directions, for the perfect lattice as it is at 0 K, whether or not that survives to this temperature.", "The force constants were fitted to the forces in 148 randomly displaced supercells, with Born charges found by perturbation theory with r²SCAN.", "The strongest bonds set the cubic forces' share, which says little of a loosely held atom.", "The carriers' medians are weighted by the heat that each mode carries, and that of the free path needn't be the product of the other two. These medians follow whichever modes still carry the heat, so more scattering can raise them.", "The carriers' speed along a direction is only its part that way, and the figures that name no direction are of the mean.", "Branches are counted from the lowest at each wavevector.", "The phonons' mesh has 1,782 wavevectors, and a listed mode's share of the heat is that of all its equivalent wavevectors together. The modes nearest Γ also stand for the longer waves that the mesh misses, so their shares, and those of the lowest frequencies, depend on the mesh.", "Tunnelling between branches is in the conductivity, and is left out of the shares of the heat and of the medians.", "Wavevectors q are in the reciprocal axes of the conventional cell.", "The values leave out spin–orbit coupling.", "The remaining notes are on the crystal's structure and ground state.", "The gap in r²SCAN+rVV10 is typically 20 to 30% too narrow, by our tests.", "With spin–orbit coupling a gap in r²SCAN+rVV10 is usually too narrow, so it needn't be nearer the real one than the gap without."], "caution": "The crystal's structure or ground state is in some doubt; see the notes after the results.", "structure": {"cell": {"a": 8.312, "c": 6.688}, "sites": [["Sr", "2a", 0, 0, 0], ["Al", "4c", 0, 0.5, 0], ["Te", "8j", 0.1727, 0.6727, 0.25]], "relaxed_in": "r²SCAN+rVV10", "starting_structure": "a calculated one from the Materials Project"}, "values": {"conductivity_W_per_m_K": 1.7, "conductivity_by_axis_W_per_m_K": {"a": 1.1, "b": 1.1, "c": 3.0}, "isotopically_pure_conductivity_W_per_m_K": 1.7, "conductivity_in_100_nm_grains_W_per_m_K": 1.3, "conductivity_by_axis_within_one_100_nm_grain_W_per_m_K": {"a": 0.82, "b": 0.82, "c": 2.4}, "frequency_below_which_heat_is_carried_in_100_nm_grains_cm-1": {"50%": 51, "90%": 308}, "percent_of_heat_by_the_lowest_three_branches_in_100_nm_grains": 53, "lattice_thermal_diffusivity_mm2_per_s": 1.4, "isochoric_heat_capacity_MJ_per_m3_K": 1.18, "heat_carriers": {"median_free_path_nm": 14, "median_speed_km_per_s": 1.7, "median_lifetime_ps": 9.9, "percent_of_heat_capacity_that_carries_half_the_heat": 2.8}, "heat_carriers_along_the_best_direction": {"median_speed_km_per_s": 1.5, "median_lifetime_ps": 7.8, "percent_of_heat_capacity_that_carries_half_the_heat": 2.6}, "heat_carriers_along_the_worst_direction": {"median_speed_km_per_s": 1.2, "median_lifetime_ps": 11, "percent_of_heat_capacity_that_carries_half_the_heat": 0.86}, "frequency_below_which_heat_is_carried_cm-1": {"50%": 43, "90%": 302}, "percent_of_heat_by_frequency_cm-1": {"0 to 50": 57, "50 to 100": 25, "100 to 150": 3, "150 to 200": 0, "200 to 250": 0, "250 to 300": 4, "300 to 350": 9, "over 350": 1}, "percent_of_heat_by_branch": {"1": 16, "2": 22, "3": 22, "4": 8, "5": 3, "6": 2, "7 to 21": 27}, "modes_that_carry_the_most_heat": [{"branch": 3, "at": "q = (0, 0, 1/11)", "equivalent_wavevectors": 2, "frequency_cm-1": 18, "speed_km_per_s": 4.0, "lifetime_ps": 97, "percent_of_heat": 3.6}, {"branch": 3, "at": "q = (1/9, 0, 1/11)", "equivalent_wavevectors": 8, "frequency_cm-1": 23, "speed_km_per_s": 3.6, "lifetime_ps": 23, "percent_of_heat": 2.4}, {"branch": 3, "at": "q = (1/9, 0, 0)", "equivalent_wavevectors": 4, "frequency_cm-1": 13, "speed_km_per_s": 2.9, "lifetime_ps": 41, "percent_of_heat": 1.6}, {"branch": 1, "at": "q = (1/9, 0, 1/11)", "equivalent_wavevectors": 8, "frequency_cm-1": 13, "speed_km_per_s": 1.9, "lifetime_ps": 49, "percent_of_heat": 1.5}, {"branch": 2, "at": "q = (1/9, 0, 0)", "equivalent_wavevectors": 4, "frequency_cm-1": 9, "speed_km_per_s": 2.1, "lifetime_ps": 74, "percent_of_heat": 1.5}, {"branch": 2, "at": "q = (1/9, 1/9, 1/11)", "equivalent_wavevectors": 8, "frequency_cm-1": 16, "speed_km_per_s": 2.0, "lifetime_ps": 50, "percent_of_heat": 1.5}, {"branch": 3, "at": "q = (1/9, 1/9, 1/11)", "equivalent_wavevectors": 8, "frequency_cm-1": 27, "speed_km_per_s": 3.4, "lifetime_ps": 15, "percent_of_heat": 1.2}, {"branch": 2, "at": "q = (1/9, 0, 1/11)", "equivalent_wavevectors": 8, "frequency_cm-1": 13, "speed_km_per_s": 2.0, "lifetime_ps": 35, "percent_of_heat": 1.1}], "heat_capacity_weighted_anharmonic_linewidth_percent_of_frequency": 1.4, "cubic_forces_at_classical_thermal_displacements_percent_of_harmonic": 19, "four_phonon_percent_of_heat_carrying_phonons_scattering": 13, "tunnelling_percent_of_conductivity": 4}, "ground_state": {"method": "r²SCAN+rVV10", "program": "dft", "energy_above_hull_meV_per_atom": 13, "magnetic_order": "none"}, "notes_on_the_results": {"notes": ["The conductivity would be 20% higher without four-phonon scattering, and unchanged in the relaxation-time approximation.", "Our own correction for the longest sound waves, which phono3py's mesh samples poorly, gives 7% of the conductivity.", "The grains' walls are taken to scatter every phonon. The conductivity in grains includes 0.07 W/(m K) of tunnelling, which was calculated again with the walls' scattering added to the modes' widths. The values by axis within one grain include tunnelling.", "Tunnelling isn't calculated again for the mean values without four-phonon scattering and with one isotope of each element, but is held at 0.07 W/(m K).", "By the fitted force constants, the lowest optical mode at Γ is 40 cm⁻¹, with 56% of its kinetic energy on Te and 43% on Sr; and the lowest mode of the waves that double the cell, at q = (1/2, 1/2, 0), is 37 cm⁻¹, moving the atoms mostly perpendicular to c, with 90% of its kinetic energy on Te. Under 40 cm⁻¹ the fit can be off by tens of cm⁻¹, and can hide a weak instability. A mode can be low because its atoms are heavy, so these shares needn't show which atom is held most loosely.", "A separate calculation of its harmonic spectrum, by frozen waves, found no imaginary mode at its own wavevectors.", "The remaining notes are on the crystal's structure and ground state.", "The crystal lies 13 meV per atom above another structure of this formula, one built by analogy with a form of BaAl₂Te₄, in space group P4/nbm."]}, "run_times": {"this_property": ["Drawing of randomly displaced supercells: 1 s on 4 vCPUs (AMD EPYC).", "r²SCAN+rVV10 single point, 108 runs: from 6 s (28 atoms, 9 k-points) to 21 s (35 atoms, 18 k-points) on 16 vCPUs (AMD EPYC), summing to 18 min.", "r²SCAN+rVV10 single point, 44 runs: from 16 s (21 atoms, 9 k-points) to 23 s (21 atoms, 12 k-points) on 4 vCPUs (AMD EPYC), summing to 14 min.", "r²SCAN DFPT permittivity and Born charges with their ground state (7 atoms, 4×4×4 k-mesh, further k-points of its own for the field's response): 40 s on 4 vCPUs (Intel Xeon).", "phono3py and FourPhonon, phonon Boltzmann transport with three-phonon scattering and randomly sampled four-phonon processes, after a fit of force constants to given forces (7 atoms, 1,782 three-phonon q-points): 2.6 min on 16 vCPUs (Intel Xeon).", "Together these used 6.6 vCPU-hours."]}}